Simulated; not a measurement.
{"material": "amorphous Ge₅₀S₂₇Te₂₃", "nominal_atomic_percent": {"Ge": 50.0, "S": 27.0, "Te": 23.0}, "how_its_cells_were_made": "A learned potential (a NEP) cooled 6 melts of about 100 atoms (starting temperature 1200 K) at 0.7 K/ps, under 0.3 GPa, and another, PET-MAD, annealed them. VASP, in r²SCAN+rVV10 without spin, then relaxed each glass's atoms and volume at 0 K. The melts were cooled under a load, which was chosen to bring six trial glasses near their measured densities. So fast a quench leaves more disorder than a real glass has, and the composition may really crystallise or unmix.", "cell": "Number 4 of 6. One cell's values scatter about the glass's.", "atoms_in_the_cell": {"Ge": 50, "S": 27, "Te": 23}, "structure": {"method": "A learned potential's quench, last relaxed in r²SCAN+rVV10 by our DFT code.", "cubic_cell_side_angstrom": 13.854, "positions_angstrom": {"Ge": [[7.25, 12.61, 7.64], [8.75, 7.48, 12.89], [8.03, 1.59, 7.74], [10.46, 8.5, 6.62], [11.34, 12.39, 8.06], [1.56, 13.0, 8.36], [10.65, 6.62, 4.99], [12.04, 1.77, 7.5], [4.48, 0.77, 9.98], [1.45, 3.08, 1.12], [6.13, 0.02, 4.02], [5.95, 12.78, 12.44], [3.51, 8.78, 0.33], [7.92, 10.26, 8.5], [0.58, 4.36, 10.27], [4.61, 5.43, 11.82], [12.42, 6.21, 12.91], [13.57, 3.26, 4.61], [5.89, 6.76, 8.54], [7.76, 11.91, 1.37], [13.31, 13.15, 9.63], [5.13, 10.23, 4.13], [12.81, 5.72, 1.72], [2.22, 11.75, 4.13], [11.46, 8.69, 8.85], [2.85, 8.61, 10.77], [6.78, 5.69, 13.02], [0.44, 9.99, 13.63], [10.35, 0.28, 2.59], [9.38, 3.63, 0.51], [3.87, 9.81, 8.41], [5.85, 4.81, 1.3], [11.68, 6.7, 10.32], [3.51, 1.71, 12.09], [10.28, 0.27, 5.03], [2.41, 2.31, 7.74], [4.08, 2.92, 1.44], [13.56, 0.66, 11.75], [8.23, 6.28, 4.01], [9.22, 3.74, 10.69], [0.85, 12.36, 0.95], [0.49, 8.85, 3.26], [12.52, 5.23, 5.99], [13.68, 9.68, 9.12], [9.13, 10.54, 4.39], [6.73, 8.26, 3.28], [4.58, 4.94, 5.0], [8.1, 5.55, 7.76], [1.79, 6.0, 8.01], [12.13, 1.51, 1.19]], "S": [[2.97, 9.48, 4.14], [8.6, 12.64, 5.57], [1.27, 2.23, 9.62], [3.47, 12.65, 9.56], [7.92, 4.54, 2.36], [3.08, 6.97, 12.53], [1.76, 0.46, 12.73], [7.64, 3.6, 12.61], [10.19, 5.83, 13.77], [1.23, 8.18, 1.04], [8.21, 8.66, 6.9], [7.5, 3.55, 9.03], [4.85, 1.23, 0.02], [0.73, 7.92, 10.2], [11.16, 10.29, 5.49], [0.14, 11.23, 2.97], [2.59, 10.21, 12.47], [3.01, 3.88, 12.37], [1.78, 0.51, 6.58], [13.64, 11.22, 10.75], [8.09, 12.37, 12.96], [6.92, 5.16, 5.5], [12.22, 13.63, 6.05], [6.55, 0.16, 10.53], [2.03, 4.07, 6.49], [4.6, 2.07, 8.17], [4.4, 5.39, 9.62]], "Te": [[9.0, 6.44, 10.32], [12.05, 4.64, 8.59], [11.39, 3.8, 2.94], [7.33, 9.08, 0.92], [12.77, 3.15, 12.17], [10.39, 11.53, 2.16], [4.61, 6.62, 2.74], [12.31, 12.92, 13.46], [7.86, 1.01, 2.11], [5.0, 11.65, 6.42], [11.88, 8.86, 13.06], [1.22, 5.02, 3.16], [0.13, 7.37, 6.28], [0.53, 0.95, 2.69], [11.57, 7.9, 2.82], [1.19, 10.72, 7.1], [9.86, 2.69, 5.97], [4.62, 12.14, 2.33], [6.14, 9.0, 10.05], [4.0, 7.52, 6.82], [9.94, 10.36, 10.17], [10.13, 0.7, 9.3], [4.39, 2.17, 3.95]]}}, "density": {"method": "The volume that VASP's r²SCAN+rVV10 gave after the learned potential's quench.", "known_error": "It was about 4% under the measured density in 32 chalcogenide glasses and films.", "g_per_cm3": 4.64}, "thermal_conductivity": {"method": "Calculated by the harmonic theory of Allen and Feldman, in r²SCAN+rVV10 without spin, by our plane-wave PAW DFT code. That relaxed the cell's atoms again at its volume, to 0.003 eV/Å, and found its force constants by perturbation theory, at 300 eV and Γ. They were interpolated to 4×4×4 wavevectors. The long-ranged forces of the Born charges are left out in this cell, where the filled and empty levels at that k-point, which may be a defect's, lie within 0.5 eV, and the levels there are smeared by 0.05 eV. A mode's diffusivity sums its couplings to the others by the heat flux, and we gave that sum's delta function a Gaussian's standard deviation of 0.44 meV, which is four spacings of the lower half of the modes. The modes have Bose–Einstein statistics, and the structure is frozen at every temperature. Anharmonicity, the long free paths of sound waves, any electrons' heat and a film's interfaces are left out.", "known_error": "It usually reads low, and it failed its check on changes. For about 35 chalcogenide glasses and films at room temperature, it gave a median of about 0.75 of the measured value, and 0.6 to 1.15 for eight in ten. Most bulk selenides read about 0.7, as did Ge₂Sb₂Te₅, the best-measured film, while one laboratory's films and two Te-rich glasses mostly read high. It followed the changes among bulk Ge–Ga–Se glasses, but among like tellurides it did worse than assuming none. Other temperatures are unchecked, and many such glasses soften or crystallise below 600 K.", "at_300_k_w_per_m_k": 0.205, "along_x_y_and_z_at_300_k_w_per_m_k": [0.194, 0.224, 0.196], "by_temperature_w_per_m_k": {"100 K": 0.182, "150 K": 0.195, "200 K": 0.2, "250 K": 0.203, "300 K": 0.205, "400 K": 0.206, "500 K": 0.207, "600 K": 0.208}}, "run_times": ["r²SCAN+rVV10 relaxation, perturbation theory and Allen–Feldman sums in our DFT code (100 atoms): 802 s on 16 vCPUs (AMD EPYC)."]}